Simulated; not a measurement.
{"subject": "Segregation of Ti to the coincidence interface of Rh(111) with two sheets of graphene", "series": ["Guests at the coincidence interface of Rh(111) with two sheets of graphene, in which the guest changes", "Ti at the interfaces of Rh (fcc), in which the other material or the faces that meet changes"], "method": "Plane-wave PAW r²SCAN+rVV10, at a cutoff of 450 eV, with no spin–orbit coupling, zero-point energy or entropy. The periodic cell has 155 sites and one guest for every 0.81 nm² of the interface, 9.7 Å from its images. Its size is fixed, and its second interface, whose atoms are held, is 15.8 Å away across the Rh. The learned potential PET-MAD proposed forms at the interface from 25 starts. r²SCAN+rVV10 relaxed 7 of those forms, mostly the likeliest to be lowest. The perfect crystal, in a cell of 108 sites, was searched likewise. The starts had the guest both on sites and in holes, and an atom that it replaces goes to the perfect crystal. A guest beside a vacancy wasn't tried, and a large one may lie lower there. Nor was it tried on the sites of the C or inside that, where it may lie lower. Relaxations ran to 0.015 eV/Å, looser than the program's default, on 6 k-points with a Gaussian smearing of 0.25 eV. Each energy is a single point on 35 k-points, at a smearing of 0.15 eV, with a search for lower electronic states, extrapolated to no smearing. In those the program solves a few k-points and interpolates to the rest, which isn't its default, and the search's trials take a coarser mesh. The other cells' meshes are about as dense. The other methods are such single points on r²SCAN+rVV10's lowest structures, scaled to their own volume of Rh: rev-vdW-DF2 (390 eV, lengths × 1.0064) and RPBE+D4 (390 eV, lengths × 0.995). Neighbours are an element's atoms up to 1.25 times as far as its nearest. A segregation energy is a form's energy less that of the guest's lowest form in the perfect crystal, so a negative one means that the interface binds it. Whether the guest would dissolve or precipitate isn't tested.", "known_errors": "In our tests on 6 cases at interfaces, twice the area moved the lowest segregation energy by 0.04 eV on average (8% of the mean size, and at most 0.11 eV), and the change in the work of separation by 0.07 eV on average (8% of the mean size, and at most 0.18 eV). Harder searches on other potentials found a form over 0.05 eV lower, in the bulk or at the interface, in none of 20 random cases, and on the faces in 4 of 20. None of those tests had a compound wire or SiO2. ", "lab_check": "Too few measurements could be compared to pass or fail our segregation energies at interfaces. Against the only one, a loosely measured enthalpy at Al's interface with Al₂O₃, r²SCAN bound the guest too weakly, by 57% of the measured size.", "clean_interface": {"method": "r²SCAN+rVV10", "surface_cells_of_wire_and_partner": [13, 16], "angle_between_their_shortest_lattice_vectors_deg": 13.9, "wire_strain_percent": 0, "partner_principal_strains_percent": [-1.6, -1.6], "wire_thickness_A": 15.8, "partner_thickness_A": 6.4, "wire_atoms_in_a_full_layer": 13, "wire_atoms_added_at_the_interface": 0, "wires_outer_layers": [{"atoms": 13, "spacing_from_the_partners_first_layer_A": 3.16}], "pairs_across_the_interface": {"Rh-C": {"shortest_A": 2.91}}, "work_of_separation_J_m2": 0.61, "work_of_parting_one_layer_within_the_wire_J_m2": 5.23, "found_by": "learned potentials' searches over translations and the number of the wire's atoms, with the lowest forms relaxed in r²SCAN+rVV10. The orientation and termination were chosen, and the interface was kept sharp."}, "doubts": ["Some of these results are doubtful; see the notes after them."], "in_the_perfect_crystal": [{"form": "in place of Rh", "r²SCAN+rVV10": {"site_without_the_guest": {"neighbours": "12 Rh at a mean 2.68 Å", "Voronoi_volume_A3": 13.6}, "guest_to_neighbours_A": {"Rh": [2.67, 2.67, 2.67, 2.67, 2.67, 2.67, 2.67, 2.67, 2.67, 2.67, 2.67, 2.67]}, "guest_Voronoi_volume_A3": 13.4, "largest_move_of_the_host_A": 0.02, "guest_Bader_charge_e": 1.55, "guest_Hirshfeld_moment_muB": 0.0}, "rev-vdW-DF2": {"guest_Hirshfeld_moment_muB": 0.0}, "RPBE+D4": {"guest_Hirshfeld_moment_muB": 0.0}}], "at_the_interface": [{"form": "in place of Rh, 3.7 Å from the plane", "such_places_per_nm2": 3.71, "r²SCAN+rVV10": {"site_without_the_guest": {"neighbours": "12 Rh at a mean 2.67 Å", "Voronoi_volume_A3": 13.4}, "guest_to_neighbours_A": {"Rh": [2.58, 2.58, 2.58, 2.66, 2.66, 2.66, 2.66, 2.66, 2.66, 2.73, 2.73, 2.73]}, "guest_Voronoi_volume_A3": 13.2, "largest_move_of_the_host_A": 0.08, "guest_Bader_charge_e": 1.57, "guest_Hirshfeld_moment_muB": 0.0, "segregation_energy_eV": -0.48}, "rev-vdW-DF2": {"guest_Hirshfeld_moment_muB": 0.0}, "RPBE+D4": {"guest_Hirshfeld_moment_muB": 0.0}}, {"form": "in place of Rh, 3.7 Å from the plane", "such_places_per_nm2": 3.71, "r²SCAN+rVV10": {"site_without_the_guest": {"neighbours": "12 Rh at a mean 2.67 Å", "Voronoi_volume_A3": 13.4}, "guest_to_neighbours_A": {"Rh": [2.58, 2.59, 2.59, 2.66, 2.66, 2.66, 2.66, 2.66, 2.66, 2.72, 2.73, 2.73]}, "guest_Voronoi_volume_A3": 13.2, "largest_move_of_the_host_A": 0.03, "guest_Bader_charge_e": 1.57, "guest_Hirshfeld_moment_muB": 0.0, "segregation_energy_eV": -0.48}}, {"form": "in place of Rh, 3.7 Å from the plane (the tightest site)", "such_places_per_nm2": 3.71, "r²SCAN+rVV10": {"site_without_the_guest": {"neighbours": "12 Rh at a mean 2.67 Å", "Voronoi_volume_A3": 13.4}, "guest_to_neighbours_A": {"Rh": [2.58, 2.58, 2.58, 2.66, 2.66, 2.66, 2.66, 2.66, 2.66, 2.72, 2.73, 2.73]}, "guest_Voronoi_volume_A3": 13.2, "largest_move_of_the_host_A": 0.08, "guest_Bader_charge_e": 1.57, "guest_Hirshfeld_moment_muB": 0.0, "segregation_energy_eV": -0.46}}, {"form": "in place of Rh, 3.7 Å from the plane", "such_places_per_nm2": 1.24, "r²SCAN+rVV10": {"site_without_the_guest": {"neighbours": "12 Rh at a mean 2.67 Å", "Voronoi_volume_A3": 13.4}, "guest_to_neighbours_A": {"Rh": [2.58, 2.58, 2.58, 2.66, 2.66, 2.66, 2.66, 2.66, 2.66, 2.72, 2.72, 2.72]}, "guest_Voronoi_volume_A3": 13.2, "largest_move_of_the_host_A": 0.06, "guest_Bader_charge_e": 1.57, "guest_Hirshfeld_moment_muB": 0.0, "segregation_energy_eV": -0.46}}, {"form": "in place of Rh, 3.7 Å from the plane", "such_places_per_nm2": 3.71, "r²SCAN+rVV10": {"site_without_the_guest": {"neighbours": "12 Rh at a mean 2.67 Å", "Voronoi_volume_A3": 13.4}, "guest_to_neighbours_A": {"Rh": [2.59, 2.59, 2.59, 2.66, 2.66, 2.66, 2.66, 2.66, 2.66, 2.73, 2.73, 2.73]}, "guest_Voronoi_volume_A3": 13.3, "largest_move_of_the_host_A": 0.06, "guest_Bader_charge_e": 1.57, "guest_Hirshfeld_moment_muB": 0.0, "segregation_energy_eV": -0.45}}, {"form": "in place of Rh, 1.6 Å from the plane", "such_places_per_nm2": 1.24, "r²SCAN+rVV10": {"site_without_the_guest": {"neighbours": "9 Rh at a mean 2.68 Å and 4 C at a mean 3.20 Å", "Voronoi_volume_A3": 15.5}, "guest_to_neighbours_A": {"Rh": [2.61, 2.62, 2.62, 2.68, 2.68, 2.68, 2.69, 2.69, 2.69], "C": [2.93, 3.3, 3.31, 3.31]}, "guest_Voronoi_volume_A3": 15.3, "largest_move_of_the_host_A": 0.04, "guest_Bader_charge_e": 1.5, "guest_Hirshfeld_moment_muB": 0.0, "segregation_energy_eV": 0.26}}, {"form": "in place of Rh, 1.6 Å from the plane (the roomiest site)", "such_places_per_nm2": 3.71, "r²SCAN+rVV10": {"site_without_the_guest": {"neighbours": "9 Rh at a mean 2.67 Å and 9 C at a mean 3.74 Å", "Voronoi_volume_A3": 16.2}, "guest_to_neighbours_A": {"Rh": [2.59, 2.6, 2.6, 2.67, 2.68, 2.68, 2.68, 2.68, 2.69], "C": [3.39, 3.5, 3.52, 3.68, 3.72, 3.78, 3.92, 4.11, 4.2]}, "guest_Voronoi_volume_A3": 16.1, "largest_move_of_the_host_A": 0.05, "guest_Bader_charge_e": 1.5, "guest_Hirshfeld_moment_muB": 0.0, "segregation_energy_eV": 0.27}}], "lowest_form": {"segregation_energy_eV": {"r²SCAN+rVV10": -0.48, "rev-vdW-DF2": -0.43, "RPBE+D4": -0.5}, "agreement": "The methods agree on the sign. In r²SCAN+rVV10, rev-vdW-DF2 and RPBE+D4 the interface binds the guest. They span 0.07 eV, or 14% of the largest."}, "cohesion": {"method": "The cell is parted between its two materials by 13 Å of vacuum, with a dipole correction, and relaxed. The change in the work of separation is the guest's energy on the faces less that in its lowest form at the interface (Rice and Wang's measure), so a positive one strengthens it and a negative one embrittles it. This is ideal brittle parting, with no plasticity, and it matters only as far as the guest gathers there. r²SCAN+rVV10 relaxed 3 of the potential's forms on the faces. The two materials stay joined at the cell's second interface.", "lab_check": "This sort missed its lab check, of the sign of a guest's effect on adhesion. With the guest in the lowest form that counted on either face, r²SCAN (in some cases r²SCAN+rVV10) had the right sign in 12 of 13 cases where it lowers a measured adhesion, and in 6 of 11 where it raises one (3 of 11 before we found values on oxides' faces unsound, and stopped counting them). With the guest kept on the wire's face those were 9 of 13 and 9 of 11. Most of the measurements are loose, and a bare face can be far more reactive than a real one.", "doubts": ["Some of these results are doubtful; see the notes after them."], "with_the_guest_on_the_face_of_the_wire": {"form": "in place of Rh, 2.1 Å beneath the outermost plane of the face of Rh", "r²SCAN+rVV10": {"site_without_the_guest": {"neighbours": "12 Rh at a mean 2.67 Å", "Voronoi_volume_A3": 13.4}, "guest_to_neighbours_A": {"Rh": [2.58, 2.58, 2.58, 2.66, 2.66, 2.66, 2.66, 2.66, 2.66, 2.73, 2.73, 2.73]}, "guest_Voronoi_volume_A3": 13.2, "largest_move_of_the_host_A": 0.49, "guest_Bader_charge_e": 1.57, "guest_Hirshfeld_moment_muB": 0.0, "change_in_work_function_eV": -0.05, "segregation_energy_eV": -0.45}, "rev-vdW-DF2": {"guest_Hirshfeld_moment_muB": 0.0}, "RPBE+D4": {"guest_Hirshfeld_moment_muB": 0.0}, "change_in_work_of_separation_eV_per_guest": {"r²SCAN+rVV10": 0.03, "rev-vdW-DF2": 0.01, "RPBE+D4": 0.04}, "at_this_coverage": {"r²SCAN+rVV10": {"J_m2": 0.01, "percent_of_the_clean_work": 1.0}}, "agreement": "In r²SCAN+rVV10, rev-vdW-DF2 and RPBE+D4 the value is within 0.05 eV of zero."}, "with_the_guest_on_the_face_of_the_other_material": {"form": "added, 1.7 Å beyond the outermost plane of the face of C", "r²SCAN+rVV10": {"guest_to_neighbours_A": {"C": [2.35, 2.36, 2.36, 2.36, 2.38, 2.38]}, "largest_move_of_the_host_A": 0.46, "guest_Bader_charge_e": 0.76, "guest_Hirshfeld_moment_muB": 2.7, "change_in_work_function_eV": -0.48, "segregation_energy_eV": 6.09}, "rev-vdW-DF2": {"guest_Hirshfeld_moment_muB": 2.6}, "RPBE+D4": {"guest_Hirshfeld_moment_muB": 2.6}, "change_in_work_of_separation_eV_per_guest": {"r²SCAN+rVV10": 6.57, "rev-vdW-DF2": 6.57, "RPBE+D4": 6.43}, "at_this_coverage": {"r²SCAN+rVV10": {"J_m2": 1.3, "percent_of_the_clean_work": 213.6}}, "agreement": "The methods agree on the sign. In r²SCAN+rVV10, rev-vdW-DF2 and RPBE+D4 it raises the work of this parting, which isn't the easiest. They span 0.14 eV, or 2% of the largest."}, "notes_on_the_results": {"doubts": ["The host's moves on the faces count from a stored cell, which moves by up to 0.3 Å with no guest.", "In r²SCAN+rVV10, on the faces, the cell without the guest is magnetic, which may be an artefact.", "In RPBE+D4, on the faces, the program questioned a state or an energy (dispersion_reference_change)."]}}, "structure": {"about": "The lowest form at the interface, relaxed in r²SCAN+rVV10, in Å, from the guest outwards. The interface is normal to z.", "cell": [[9.375, 2.32, 0.0], [-6.696, 6.959, 0.0], [0.0, 0.0, 22.198]], "atoms": "Ti 0.00 0.00 0.00; Rh 1.33 -0.77 2.07; Rh 0.00 1.54 2.07; Rh -1.34 -0.76 2.07; Rh -2.66 0.01 -0.09; Rh -1.32 2.30 -0.09; Rh -1.33 -2.30 -0.08; Rh 1.32 -2.30 -0.09; Rh 2.66 -0.01 -0.08; Rh 1.34 2.30 -0.09; Rh 0.00 -1.54 -2.25; Rh -1.33 0.77 -2.25; Rh 1.34 0.77 -2.25; Rh 2.67 1.53 2.06; Rh 0.01 -3.08 2.07; Rh -2.67 1.54 2.07; Rh -2.67 -1.54 -2.25; Rh 2.67 -1.54 -2.25; Rh 0.00 3.08 -2.25; Rh 2.68 -3.10 2.05; Rh 1.35 3.87 2.05; Rh 4.02 -0.78 2.06; Rh -1.35 3.87 2.06; Rh -4.03 -0.77 2.06; Rh -2.68 -3.11 2.08; Rh -4.00 2.30 -0.09; Rh 4.00 -2.30 -0.09; Rh -1.34 -3.86 -2.25; Rh -2.68 3.09 -2.24; Rh -4.02 0.77 -2.25; Rh 1.34 -3.86 -2.25; Rh 4.02 0.77 -2.25; Rh 2.68 3.10 -2.25; Rh -1.33 -0.77 -4.45; Rh 0.00 1.55 -4.45; Rh 1.34 -0.77 -4.45; C 0.41 -0.17 5.35; Rh -5.38 0.00 -0.09; C -0.93 0.21 5.30; Rh 5.39 0.00 -0.08; Rh -2.69 1.55 -4.46; Rh 0.00 -3.11 -4.46; Rh 2.69 1.55 -4.47; C 0.75 -1.52 5.29; C -1.93 -0.75 5.17; C 1.42 0.79 5.40; C -1.26 1.57 5.30; C -1.59 -2.10 5.09; C -0.25 -2.49 5.17; C -0.26 2.53 5.29; C 1.08 2.15 5.36; Rh -5.35 1.54 2.05; C 2.09 -1.91 5.28; Rh 5.36 -1.54 -2.25; C 2.76 0.41 5.34; Rh -4.01 -0.77 -4.45; Rh 2.68 -3.09 -4.45; Rh -1.34 3.86 -4.45; Rh 1.34 3.86 -4.45; Rh 4.01 -0.77 -4.45; Rh -2.67 -3.09 -4.45; C -3.27 -0.36 5.17; C 3.09 -0.94 5.27; C -2.60 1.95 5.26; C -2.60 -3.07 5.01; C -3.61 0.99 5.25; C 0.08 -3.85 5.18; C -0.59 3.88 5.15; C 2.08 3.11 5.30; C 3.76 1.38 5.28; C 2.42 -3.26 5.25; Rh 0.00 0.00 -6.65; C -4.28 -1.33 5.15; C -2.93 3.31 5.23; C 4.43 -1.33 5.13; Rh -6.69 2.34 -0.09; Rh 6.69 -2.34 -0.08; Rh -5.35 1.55 -4.44; Rh -2.68 0.00 -6.65; Rh -1.33 2.32 -6.65; Rh 1.34 -2.31 -6.65; Rh -1.34 -2.32 -6.65; Rh 1.34 2.32 -6.65; Rh 2.68 0.00 -6.65; C -4.95 1.37 5.27; C 5.43 -0.36 5.07; C 4.76 -2.69 5.15; C -5.28 2.73 5.25; C -5.95 0.41 5.31; Rh -4.01 2.32 -6.64; Rh 4.02 -2.32 -6.64; Rh -5.36 -0.01 -6.64; Rh 5.36 0.00 -6.65; C -0.67 -1.16 8.46; C -1.67 -2.12 8.20; C -1.01 0.18 8.65; C 0.66 -1.55 8.64; C -3.01 -1.73 8.20; Rh 0.01 -1.54 -8.82; Rh 1.34 0.77 -8.82; Rh -1.35 0.78 -8.82; C -2.34 0.57 8.64; C -0.01 1.17 8.90; C 7.11 -2.11 5.08; C -0.33 2.53 8.64; C -1.33 -3.48 8.20; C 1.34 0.77 8.94; C 1.68 -0.60 8.90; C -3.35 -0.39 8.46; C 0.67 3.48 8.46; C 0.99 -2.90 8.66; C 3.03 -0.97 8.65; C -1.66 2.91 8.66; C 0.00 -3.86 8.46; Rh -2.68 -1.53 -8.81; Rh 0.00 3.08 -8.82; Rh 2.68 -1.56 -8.83; C 4.02 0.00 8.46; C 2.36 1.75 8.90; C 2.00 3.11 8.65; C -7.62 2.14 5.17; C 3.70 1.34 8.64; C -2.66 1.92 8.92; C 3.36 -2.31 8.64; Rh -4.02 0.78 -8.80; Rh -2.68 3.09 -8.81; Rh 1.35 -3.87 -8.80; Rh -1.32 -3.87 -8.81; Rh -6.70 2.32 -6.64; Rh 4.01 0.78 -8.82; Rh 6.70 -2.32 -6.65; Rh 2.69 3.10 -8.82; C 2.35 -3.27 8.92; C 5.35 -0.39 8.20; C -4.68 -0.02 8.66; C 4.69 -2.70 8.46; C -4.02 2.32 8.97; C 5.69 -1.75 8.20; C -5.04 1.34 8.92; Rh 5.35 -1.55 -8.81; C -6.37 1.75 8.64; C 7.04 -2.13 8.20; Rh -1.34 -0.79 -10.95; Rh -0.01 1.53 -11.03; Rh 1.36 -0.78 -11.03; Rh -0.01 -3.11 -10.95; Rh -2.66 1.56 -11.02; Rh 2.67 1.56 -11.03; Rh -2.68 -3.09 -10.93; Rh -4.00 -0.78 -10.95; Rh 1.33 3.88 -10.95; Rh -1.34 3.89 -10.95; Rh 4.04 -0.77 -10.95; Rh 2.66 -3.09 -11.02; Rh -5.35 1.52 -11.02"}, "notes_on_the_results": {"doubts": ["In RPBE+D4, at the interface, the program questioned a state or an energy (dispersion_reference_change)."]}, "run_times": ["r²SCAN+rVV10 stresses of the perfect crystal, for its lattice, in the DFT code (1 atoms): 10 s on 16 vCPUs (AMD EPYC).", "relaxations with the learned potential PET-MAD, which propose the guest's sites, 3 runs (108 to 155 atoms): 115 to 214 s each on 16 vCPUs (AMD EPYC).", "r²SCAN+rVV10 relaxation, 13 runs (108 to 155 atoms): 100 to 1,627 s each on 8 vCPUs (AMD EPYC, AMD EPYC 9755, Intel Xeon).", "r²SCAN+rVV10 single point, with a search for lower electronic states, in the DFT code, 10 runs (108 to 155 atoms): 332 to 3,283 s each on 16 vCPUs (AMD EPYC, Intel Xeon).", "rev-vdW-DF2 stresses of the perfect crystal, for its lattice, in the DFT code (1 atoms): 8 s on 16 vCPUs (AMD EPYC).", "rev-vdW-DF2 single point, with a search for lower electronic states, in the DFT code, 2 runs (108 to 155 atoms): 310 to 343 s each on 16 vCPUs (AMD EPYC, AMD EPYC 9755).", "rev-vdW-DF2 single point, with a search for lower electronic states, in the DFT code, 3 runs (108 to 155 atoms): 19 to 27 s each on one H200.", "RPBE+D4 stresses of the perfect crystal, for its lattice, in the DFT code (1 atoms): 10 s on 16 vCPUs (AMD EPYC).", "RPBE+D4 single point, with a search for lower electronic states, in the DFT code, 3 runs (108 to 156 atoms): 20 to 30 s each on one H100.", "RPBE+D4 single point, with a search for lower electronic states, in the DFT code, 3 runs (108 to 155 atoms): 18 to 25 s each on one H200.", "RPBE+D4 single point, with a search for lower electronic states, in the DFT code (155 atoms): 905 s on 16 vCPUs (Intel Xeon).", "r²SCAN+rVV10 relaxation (155 atoms): 44 s on one H200.", "r²SCAN+rVV10 relaxation, 2 runs (155 to 156 atoms): 217 to 2,151 s each on 16 vCPUs (Intel Xeon).", "r²SCAN+rVV10 relaxation, 5 runs (155 to 156 atoms): 22 to 65 s each on one H100.", "r²SCAN+rVV10 single point, with a search for lower electronic states, in the DFT code (155 atoms): 114 s on one H200.", "r²SCAN+rVV10 single point, with a search for lower electronic states, in the DFT code, 3 runs (155 to 156 atoms): 112 to 144 s each on one H100.", "rev-vdW-DF2 single point, with a search for lower electronic states, in the DFT code, 2 runs (155 to 156 atoms): 28 to 34 s each on one H100."]}